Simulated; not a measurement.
{"formula": "Sr2Cu3InGe4", "space_group": "P-4m2", "property": "relaxed structure and formation energy", "method": {"name": "r²SCAN", "program": "dft", "known_error": "On alloys and other crystals with few anions or none in our tests, it missed measured formation enthalpies by 0.05 eV per atom and volumes by 1.5% on average. Its competing phases and elements may have used any of our builds. Put on one zero, their energies agreed within 0.13 meV per atom in nine of ten, but about one magnetic run in fifty ended in another state."}, "notes": ["A learned potential took the relaxation's first steps, and DFT finished it. No distortion of lower symmetry was looked for, except any that an order of spins or orbitals brings, so the crystal may be unstable against one.", "The hull is built from a list of measured and predicted phases of these elements, in the same method. Most of those were relaxed by a learned potential and then loosely by DFT, which in a few left the potential's cell as it was.", "In our tests the cohesive energies of 22 transition metals missed by 0.4 eV per atom on average, and a compound carries its elements' errors in proportion.", "The states at the Fermi level are averaged over about 0.1 eV.", "A label such as Cu1 counts that element's sites, in the structure's order.", "The formation energy is relative to fcc Sr (ferromagnetic in r²SCAN, unlike the real metal; the moments lower that metal by about 8 meV per Sr atom), fcc Cu, tetragonal In and diamond Ge.", "Our list of phases has no other structure of this formula, so none was compared."], "structure": {"cell": {"a": 4.271, "c": 10.828}, "sites": [["Sr", "2g", 0, 0.5, 0.2628], ["Cu", "1a", 0, 0, 0], ["Cu", "2g", 0, 0.5, 0.6227], ["In", "1b", 0.5, 0.5, 0], ["Ge", "1c", 0.5, 0.5, 0.5], ["Ge", "1d", 0, 0, 0.5], ["Ge", "2g", 0, 0.5, 0.8495]], "relaxed_in": "r²SCAN", "before_relaxation": {"source": "a calculated one from the Alexandria database", "space_group": "P-4m2", "cell": {"a": 4.327, "c": 10.867}, "sites": [["Sr", "2g", 0, 0.5, 0.261], ["Cu", "1a", 0, 0, 0], ["Cu", "2g", 0, 0.5, 0.6227], ["In", "1b", 0.5, 0.5, 0], ["Ge", "1c", 0.5, 0.5, 0.5], ["Ge", "1d", 0, 0, 0.5], ["Ge", "2g", 0, 0.5, 0.8493]]}}, "values": {"formation_energy_eV_per_atom": -0.371, "energy_above_hull_meV_per_atom": 34, "cohesive_energy_eV_per_atom": 3.69, "band_gap_eV": 0.0, "states_at_fermi_level_per_eV_per_atom": 0.3, "unenhanced_sommerfeld_coefficient_mJ_per_K2_per_mol_of_atoms": 0.71, "density_g_per_cm3": 6.48, "volume_Å3_per_atom": 19.75, "magnetic_order": "none", "dimensions_of_bonding": 3, "is_polar": false, "nearest_neighbours_Å": {"Cu–Ge": 2.46, "In–Ge": 2.69, "Sr–Ge": 3.26}, "neighbours": {"Sr": "8 Ge (4 at 3.26 and 4 at 3.34 Å), 6 Cu (4 at 3.26 and 2 at 3.56 Å) and 2 In at 3.56 Å", "Cu1": "4 Ge at 2.69 Å, 4 In at 3.02 Å and 4 Sr at 3.56 Å", "Cu2": "5 Ge (1 at 2.46 and 4 at 2.52 Å) and 4 Sr at 3.26 Å", "In": "4 Ge at 2.69 Å, 4 Cu at 3.02 Å and 4 Sr at 3.56 Å", "Ge1 and Ge2": "4 Cu at 2.52 Å, 4 Ge at 3.02 Å and 4 Sr at 3.34 Å [distorted cuboctahedron]", "Ge3": "3 Cu (1 at 2.46 and 2 at 2.69 Å), 2 In at 2.69 Å and 4 Sr at 3.26 Å"}, "lowest_mixture_of_other_formulas": [{"formula": "SrCu2Ge2", "space_group": "I4/mmm", "share_of_atoms": 0.75, "formation_energy_eV_per_atom": -0.403, "structure_is_from": "the Materials Project"}, {"formula": "SrIn2Ge2", "space_group": "P-3m1", "share_of_atoms": 0.25, "formation_energy_eV_per_atom": -0.412, "structure_is_by_analogy": true}], "energy_above_that_mixture_meV_per_atom": 34}, "notes_on_the_results": {"notes": ["No lower state came from starting with parallel spins."]}, "run_times": {"relaxation_and_ground_state": ["The learned potential PET-MAD, first guess at the structure, which DFT may not use (10 atoms): 12 s on 4 vCPUs (Intel Xeon).", "r²SCAN single point, 5 runs (10 atoms): from 14 s (192 k-points, light settings) to 29 s (432 k-points) on 4 vCPUs (AMD EPYC), summing to 1.9 min.", "r²SCAN relaxation (10 atoms, 196 k-points, 5 steps): 36 s on 4 vCPUs (AMD EPYC).", "r²SCAN relaxation (10 atoms, 432 k-points, 4 steps): 17 s on 16 vCPUs (AMD EPYC).", "r²SCAN single point with band energies (10 atoms, 256 k-points, bands at 130 k-points): 21 s on 16 vCPUs (AMD EPYC).", "Together these used 21 vCPU-minutes."]}}